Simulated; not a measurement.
{"formula": "Cs2WCl2F4", "space_group": "C2/m", "property": "band gap", "method": {"name": "HSE06, without phonons or spin–orbit coupling", "program": "dft", "known_error": "In our one test on a magnet of a 4d or 5d metal HSE06's gap was about 2 eV wider than the measured one, and in 44 magnetic insulators of 3d metals it missed by 0.7 eV on average."}, "notes": ["Whether the gap is direct is judged in the zone of the magnetic cell, which is twice as large as the crystal's primitive cell and folds its bands.", "Excitations within a partly filled d shell can absorb light far below this gap.", "Spin–orbit coupling, which is left out, may change this gap.", "An atomic sphere holds only a third to three quarters of a 4d or 5d ion's spin.", "The remaining notes are on the crystal's structure and ground state.", "The magnetic orders were compared without spin–orbit coupling, which is strong on W, and can change which is lowest.", "r²SCAN+U+rVV10 can choose the wrong magnetic order, or give one to a crystal that really has none."], "caution": "The crystal's structure or ground state is in some doubt; see the notes after the results.", "structure": {"cell": {"a": 11.971, "b": 6.62, "c": 5.246, "beta": 93.43}, "sites": [["Cs", "4i", 0.3573, 0, 0.3115], ["W", "2a", 0, 0, 0], ["Cl", "4i", 0.1758, 0, 0.788], ["F", "8j", 0.061, 0.2139, 0.2245]], "relaxed_in": "r²SCAN+U+rVV10 (U = 3 eV on W)", "starting_structure": "a calculated one from the Alexandria database"}, "values": {"band_gap_eV": 2.51, "gap_type": "direct", "least_direct_gap_eV": 2.51, "band_gap_with_spin_orbit_eV": null, "sizes_of_the_largest_moments_within_atomic_spheres_μB": {"W": 0.88}}, "ground_state": {"method": "r²SCAN+U+rVV10", "program": "dft", "energy_above_hull_meV_per_atom": 4, "band_gap_eV": 2.7, "band_gap_with_spin_orbit_eV": 2.67, "magnetic_order": "antiferromagnetic"}, "notes_on_the_results": {"notes": ["HSE06 with spin–orbit coupling isn't set up here for magnets. The change that the coupling makes in r²SCAN+U+rVV10 would leave a gap of 2.48 eV, but what it does to this partly filled shell there needn't hold in HSE06.", "The remaining notes are on the crystal's structure and ground state.", "The gap in r²SCAN+U+rVV10 may be too narrow, but a U on Mo or W can also open a gap in a crystal that is really a metal."]}, "run_times": {"this_property": ["HSE06 single point with band energies, 2 runs (18 atoms, 16 k-points, bands at 4 k-points, spin-polarised): 26 to 28 s each on 16 vCPUs (AMD EPYC).", "PBEsol+U single point, 2 runs (18 atoms, 8 k-points, spin-polarised): 10 s each on 4 vCPUs (Intel Xeon).", "PBEsol+U search for the lowest filling of the orbitals (18 atoms, 8 k-points, spin-polarised, light settings): 72 s on 4 vCPUs (Intel Xeon).", "Together these used 21 vCPU-minutes."]}}